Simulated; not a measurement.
{"fragment": "HF", "formula": "HF", "face": "Co(0001)", "about": "Part of a network of reactions for the thermal atomic layer deposition of Co on itself. The slab was cut from the crystal at rev-vdW-DF2's lattice (a = 2.478, c = 4.003 Å), and is 6.0 Å thick, with its lowest 50% of atoms held. It's a magnet in rev-vdW-DF2, with up to 1.7 μB on an atom, and the learned potentials that proposed its structures take no spin. In rev-vdW-DF2's tests of this slab with Cl, CO and an adatom, a finer k-mesh than the energies' moved an energy of adsorption by up to 0.02 eV (1.2%), a wider cell (where the site was the same) by 0.01 eV (0.7%), and more held layers by 0.02 eV (0.9%), where the percentages are of those energies' mean size. r²SCAN+rVV10 makes the clean slab a stronger magnet than rev-vdW-DF2 does (1.80 μB an atom against 1.67), and can stand apart on it: counted from CH₄ and H₂, it puts a C atom 0.67 eV higher, against at most 0.13 on the pure metals without spin.", "method": "Plane-wave PAW DFT. rev-vdW-DF2 made the structures and vibrations, from starts that learned potentials proposed, and r²SCAN+rVV10, optB88-vdW and RPBE are single points on those structures. optB88-vdW is close kin to rev-vdW-DF2, so their agreement shows little, and RPBE has no dispersion, so it binds large fragments too weakly. A star marks what is adsorbed. Each fragment is alone in its cell on a clean face, where a film that grows is crowded and rough. Energies are electronic, with no zero-point energy unless they say so. The slab is Co64, with its lowest 32 atoms held, in a cell of 0.85 nm² by 22.5 Å, with a dipole correction. Its k-mesh is 2×2 shifted for structures and 3×3 shifted for energies, which are extrapolated from a Gaussian smearing of 0.2 eV. Each energy had a search for lower electronic states. rev-vdW-DF2's also tested for a magnet, and the other methods have spin only where it found one. Free molecules and solids were relaxed in rev-vdW-DF2 too, in cells and meshes of their own, and each method has one cutoff for them and the slab. Atoms count as bonded within 1.22 times the sum of their covalent radii plus 0.1 Å, and hollows of different stacking aren't told apart. Wavenumbers are with the slab held still, so by the reduced mass the stretch of a bond to one of its atoms is too low, by up to about half where that atom is much the lighter.", "search": "The learned potential PET-MAD relaxed 32 starts, which were made by docking it at random sites. It then tried 16 changes to the lowest. Another learned potential relaxed 48 more starts. DFT relaxed 4 of the proposed structures.", "known_errors": ["Against 9 binding energies of H, O and small molecules on Ru, Rh and Ir, derived from measurements, the mean absolute error was 0.33 eV (29% of the mean size) in rev-vdW-DF2, 0.49 (43%) in r²SCAN+rVV10, 0.33 (29%) in optB88-vdW and 0.29 (25%) in RPBE. In rev-vdW-DF2, all of them were too strong. RPBE's error is mostly that of NH₃ and two alkanes, which it binds too weakly or not at all. In rev-vdW-DF2, 7 differences between them of over 0.2 eV (0.61 on average) were 25% off, and 100% had the right sign. So rev-vdW-DF2 missed our pass mark (0.2 eV and 25%, with differences under 50% off and 85% right in sign). Trends between faces are barely tested. No measured case had a halogen, a precursor or a large ligand, or was on Mo or a compound.", "A random 75 early fragments were searched again, about three times as hard and from another seed. In rev-vdW-DF2 that found a state over 0.1 eV lower (3% of a mean formation energy) in 6 of them, by at most 0.8 eV. The larger ones among them had had about 50 to 65 starts on PET-MAD, where later ones have 112."], "adsorption_energy_eV": {"reaction": "HF(g) → HF*", "rev-vdW-DF2": -0.17, "r²SCAN+rVV10": -0.21, "optB88-vdW": -0.19, "RPBE": -0.05, "range": "0.16 eV, 103% of their mean size (0.04 eV without RPBE)", "signs": "agree"}, "desorption": {"about": "Whole, by detailed balance with an ideal gas, assuming that every collision sticks with no barrier, on 15 sites a nm². It may react sooner. The adsorbate's atoms vibrate harmonically on a rigid slab, with imaginary modes and those under 50 cm⁻¹ raised to that, which understates the entropy of what is loosely bound.", "°C": [200, 300, 400], "rev-vdW-DF2_zero_point_change_on_adsorbing_eV": 0.01, "free_energy_of_adsorption_at_10_Pa_eV": {"rev-vdW-DF2": [0.72, 0.9, 1.07], "r²SCAN+rVV10": [0.68, 0.85, 1.03], "optB88-vdW": [0.69, 0.87, 1.05], "RPBE": [0.83, 1.01, 1.19]}, "log10_rate_constant_per_s": {"rev-vdW-DF2": [11.9, 12.1, 12.2], "r²SCAN+rVV10": [11.5, 11.7, 11.9], "optB88-vdW": [11.6, 11.9, 12.0], "RPBE": [13.1, 13.1, 13.1], "range": [1.6, 1.4, 1.2], "range_without_RPBE": [0.4, 0.4, 0.3]}}, "in_rev-vdW-DF2": {"bonded": "no bond to the slab", "bonds_to_the_slab_Å": "none, and the nearest contact is 2.58 Å", "own_bonds_Å": {"F1–H2": 0.95}, "bader_charge_e": -0.09, "bader_charges_e": {"F1": -0.72, "H2": 0.62}, "work_function_eV": {"clean": 5.21, "with_it": 5.94}, "moment_of_the_cell_μB": {"clean": 106.89, "with_it": 106.89}, "largest_move_of_a_slab_atom_Å": 0.01, "wavenumbers_cm-1": "20 24 81 215 250 3525", "structure_Å": "F1 0.00 0.00 3.13; H2 0.11 0.05 2.18"}, "run_times": ["a search for a fragment's poses with the learned potential PET-MAD (66 atoms): 105 s on 16 vCPUs (AMD EPYC).", "relaxations with a learned potential, and not DFT (66 atoms): 6 s on one shared H100.", "rev-vdW-DF2 relaxation of a slab, 5 runs (64 to 66 atoms): 82 to 396 s each on 16 vCPUs (AMD EPYC, Intel Xeon).", "rev-vdW-DF2 single point on a slab, with a search for lower electronic states, 3 runs (64 to 66 atoms): 138 to 294 s each on 16 vCPUs (Intel Xeon).", "r²SCAN+rVV10 single point on a slab, with a search for lower electronic states, 2 runs (64 to 66 atoms): 241 to 496 s each on 16 vCPUs (AMD EPYC, Intel Xeon).", "optB88-vdW single point on a slab, with a search for lower electronic states, 2 runs (64 to 66 atoms): 200 to 277 s each on 16 vCPUs (Intel Xeon).", "RPBE single point on a slab, with a search for lower electronic states, 2 runs (64 to 66 atoms): 124 to 236 s each on 16 vCPUs (AMD EPYC, Intel Xeon).", "rev-vdW-DF2 force constants of an adsorbate by finite differences in the DFT code (66 atoms): 426 s on 16 vCPUs (AMD EPYC)."]}